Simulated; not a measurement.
{"material": "amorphous SiO₂/largely crystalline HfO₂ with an oxide layer of 75% Ta and 25% Sc", "family": "dipole layers between amorphous silica and largely crystalline hafnia", "design": {"dopant": "Sc", "codopant": "Ta", "share": 75}, "added_cations_1e14_per_cm2": {"Sc": 1.81, "Ta": 5.44}, "method": "Learned potentials made this structure. NEP89 quenched the two films, and PET-MAD relaxed them, and then, with every mass set to 25 u, melted the middle of the stack at 5000 K, held it at 3200 K for 4.5 ps, cooled it to 1400 K in 9 ps and then to 100 K, and relaxed it. r²SCAN at 500 eV (PAW, Γ point, dipole correction) then relaxed it for up to 12 steps, towards 0.12 eV/Å. Atoms tagged 0 stayed where the potentials put them, and those tagged 2 moved as one body. The undoped stacks' and crystalline oxides' values were calculated beforehand in the DFT code, with the same PAW files. A threshold shift is the vacuum step of a blank, which is the same stack with a layer of HfO₂, less this stack's.", "check_against_measurements": "This method missed its check: for six elements, differences between mean shifts were 0.32 V off, where 0.25 was allowed and predicting no change gives 0.44. That supports a large change's direction, and not its size. The other quantities are unchecked. Measured with Sc alone, in other stacks: −0.05 V for a whole film of its oxide, with fixed charge taken out (Adachi et al., ECS Transactions 11(4), 157, 2007).", "limits": "There is no silicon channel, gate metal or fixed charge, and the layer was put at the interface by hand. The potentials have no explicit long-range electrostatics. PET-MAD's energies favour large dipoles more than r²SCAN's do, so it probably exaggerates differences between layers. The slab's free faces can set its gap. The melt's height is fixed by an assumed volume for each oxide, which the added thickness mostly repeats.", "note": "This is one small glass. Its step scatters from glass to glass by 0.6 to 1.2 V, depending on the layer, so only the mean of many is a prediction. A state's shares are as the DFT code divides it among the atoms, and another division would give other shares.", "zero_of_the_shifts": "The blank only adds HfO₂ to HfO₂, which should shift nothing, yet its vacuum step lies 0.26 ± 0.05 V from that of the stack with no layer, for an unknown cause. So the zero of these shifts is unsure by about that much, and those from the blank were mostly more negative than the measured ones. This layer's mean shift is negative from the blank and positive from the stack with no layer, so the calculation doesn't show which way it moves a threshold.", "threshold_shift_of_all_cells_V": {"mean": -0.075, "standard_error": 0.071, "cells": 124, "mean_from_the_stack_with_no_layer": 0.193}, "r2SCAN": {"vacuum_step_hafnia_less_silica_eV": -0.277, "slab_gap_eV": 3.668, "highest_filled_state_shares": {"Si": 0.0, "O": 0.94, "Hf": 0.06, "Ta": 0.0, "Sc": 0.0}, "lowest_empty_state_shares": {"Si": 0.01, "O": 0.36, "Hf": 0.03, "Ta": 0.55, "Sc": 0.05}, "threshold_shift_V": -0.119, "largest_force_left_eV_per_angstrom": 0.183, "dopants": {"Sc": {"effective_coordination_number": 4.59, "oxygen_bond_angstrom": 2.03, "share_of_its_oxygens_on_Si": 0.44, "share_of_its_oxygens_on_Hf": 0.44}, "Ta": {"effective_coordination_number": 4.84, "oxygen_bond_angstrom": 1.93, "share_of_its_oxygens_on_Si": 0.35, "share_of_its_oxygens_on_Hf": 0.42}}, "Si_O_Si_bridges": 42, "oxygens_on_one_Si": 13, "O_O_bonds": 0}, "structure_from_the_learned_potentials": {"cell_angstrom": [10.5, 10.5, 31.0], "elements": "Si O O Si Si Si Si O O Si Si O Si O O O O O O Si O O Si O O O O Si O Si O Si O O O O O O Si O O O Si O Si O Si Si O Si O Si Si O O Si O O O O O O O Si O Si O O O O O O O O O O Hf O O O O O O Hf Hf O Hf Hf Hf Hf O Hf O O Hf Hf Hf O O O O O O Hf Hf O O O O O O O Hf O O Hf O O O O O Hf O Hf O O O O O O O Hf O Hf O Hf Hf O O O Hf O Hf Hf O O O O O O O O O Ta O O Sc O Sc Ta O Ta O O O O O Ta Ta Ta", "tags": "11100111110010101000110110011010100010101011100001110010100110110111010111121121121111111211121121112122112111212211122121112212122112112111221111111111111111111111111111", "positions_angstrom": [[7.532, 10.303, 15.645], [4.434, 5.026, 10.728], [1.816, 8.198, 13.683], [3.596, 3.694, 6.88], [5.059, 10.08, 8.7], [7.922, 2.476, 12.254], [1.638, 9.695, 13.035], [8.462, 0.966, 11.936], [7.417, 1.353, 15.191], [2.273, 0.466, 15.817], [6.963, 6.134, 8.468], [6.933, 4.547, 8.758], [9.392, 10.218, 11.418], [4.485, 0.013, 5.49], [6.313, 2.555, 12.598], [4.47, 0.942, 8.004], [0.862, 3.539, 14.262], [0.477, 1.61, 8.147], [4.698, 9.013, 7.552], [1.615, 8.083, 7.339], [3.816, 7.469, 11.968], [10.184, 5.791, 9.614], [4.222, 6.594, 6.833], [0.252, 4.295, 11.764], [8.104, 3.485, 10.974], [10.227, 4.294, 7.489], [6.672, 10.283, 8.867], [4.399, 9.441, 11.586], [2.154, 9.576, 16.661], [5.058, 1.201, 6.487], [5.177, 6.126, 14.315], [3.952, 9.093, 6.089], [10.022, 0.062, 9.977], [4.401, 7.62, 5.552], [2.312, 8.982, 6.13], [0.42, 6.954, 7.267], [7.585, 7.014, 15.669], [8.428, 6.353, 7.765], [4.418, 3.53, 9.992], [5.656, 6.439, 7.576], [0.142, 9.95, 12.448], [4.059, 3.789, 8.428], [4.771, 1.908, 12.333], [3.777, 2.556, 11.131], [7.27, 3.268, 9.628], [4.502, 2.638, 6.036], [7.608, 0.792, 7.968], [0.862, 3.185, 7.964], [8.03, 2.126, 8.839], [7.206, 7.884, 11.247], [8.914, 3.186, 13.326], [0.805, 4.925, 10.403], [9.959, 5.845, 8.006], [2.048, 3.235, 6.864], [8.487, 8.875, 11.211], [10.395, 0.1, 8.401], [6.982, 7.027, 9.874], [1.39, 3.783, 9.391], [3.802, 5.15, 6.232], [4.301, 9.551, 9.975], [5.026, 0.357, 12.148], [8.996, 0.065, 7.539], [9.326, 3.244, 20.299], [3.366, 5.972, 11.522], [0.916, 9.347, 8.14], [10.252, 4.135, 13.29], [5.812, 2.709, 9.949], [5.894, 8.669, 11.776], [6.688, 1.162, 6.652], [1.994, 5.973, 10.704], [2.917, 7.122, 7.748], [7.397, 6.953, 12.631], [5.597, 9.821, 19.188], [4.116, 3.539, 18.58], [9.35, 9.739, 20.749], [6.674, 0.281, 25.51], [7.503, 2.786, 19.498], [0.339, 9.161, 18.483], [8.604, 6.057, 23.87], [3.432, 0.713, 18.913], [0.978, 8.33, 20.981], [9.868, 4.017, 23.129], [5.26, 6.249, 17.272], [9.972, 0.812, 17.772], [2.217, 6.716, 20.375], [0.108, 5.0, 16.626], [1.836, 10.056, 19.915], [5.588, 5.454, 20.941], [0.046, 2.415, 21.983], [5.201, 5.858, 24.38], [9.054, 7.464, 21.707], [5.591, 2.159, 22.352], [8.385, 0.864, 18.976], [3.514, 9.449, 24.338], [7.437, 10.054, 20.278], [10.23, 5.953, 22.579], [7.54, 7.636, 23.164], [3.474, 10.135, 21.426], [8.944, 10.229, 16.44], [1.382, 3.488, 20.891], [6.586, 4.859, 25.354], [7.883, 8.363, 19.036], [0.306, 7.558, 23.634], [5.434, 9.9, 24.32], [4.669, 8.695, 20.64], [6.783, 4.257, 17.975], [7.348, 2.724, 23.42], [6.186, 6.132, 22.661], [6.192, 1.867, 17.821], [3.517, 7.495, 21.939], [1.926, 2.52, 23.255], [3.013, 8.359, 19.38], [2.678, 0.592, 23.082], [5.999, 7.928, 24.49], [3.501, 5.158, 20.682], [7.006, 6.591, 18.404], [3.777, 2.415, 21.306], [6.319, 0.313, 22.703], [4.56, 4.144, 23.357], [6.509, 8.608, 21.553], [3.447, 6.589, 24.882], [2.841, 4.006, 22.382], [1.317, 6.629, 18.483], [9.728, 7.804, 19.69], [8.482, 9.315, 23.781], [9.826, 0.849, 23.225], [10.428, 7.69, 16.0], [8.838, 2.444, 25.459], [8.258, 4.521, 15.519], [1.774, 5.683, 22.847], [4.394, 1.335, 23.906], [7.486, 2.958, 16.305], [1.466, 3.716, 18.265], [8.116, 0.973, 24.34], [5.335, 6.997, 19.672], [10.148, 9.346, 22.587], [8.24, 4.1, 24.555], [6.627, 1.372, 20.622], [1.201, 0.748, 21.461], [6.226, 3.617, 20.925], [2.397, 7.716, 23.638], [1.392, 9.647, 23.386], [10.277, 4.572, 18.778], [2.629, 2.557, 19.515], [3.784, 0.942, 16.248], [9.098, 6.263, 18.151], [9.928, 5.674, 13.886], [1.117, 1.485, 16.377], [2.695, 7.008, 15.878], [0.984, 1.212, 19.053], [1.966, 0.216, 14.262], [3.287, 4.322, 15.986], [3.973, 2.373, 13.639], [3.415, 7.232, 14.095], [9.154, 2.846, 17.639], [6.211, 9.932, 16.594], [1.412, 3.537, 16.117], [2.808, 9.78, 11.946], [4.286, 4.14, 14.213], [9.338, 6.024, 15.626], [3.063, 5.45, 13.083], [5.019, 0.469, 17.684], [4.733, 8.548, 14.3], [5.694, 3.648, 15.641], [0.152, 5.877, 20.468], [7.39, 9.299, 14.377], [7.418, 5.654, 20.059], [6.517, 7.6, 14.174], [4.854, 4.471, 17.156], [1.423, 7.871, 17.014]]}, "structure_after_r2SCAN": {"cell_angstrom": [10.5, 10.5, 31.0], "elements": "Si O O Si Si Si Si O O Si Si O Si O O O O O O Si O O Si O O O O Si O Si O Si O O O O O O Si O O O Si O Si O Si Si O Si O Si Si O O Si O O O O O O O Si O Si O O O O O O O O O O Hf O O O O O O Hf Hf O Hf Hf Hf Hf O Hf O O Hf Hf Hf O O O O O O Hf Hf O O O O O O O Hf O O Hf O O O O O Hf O Hf O O O O O O O Hf O Hf O Hf Hf O O O Hf O Hf Hf O O O O O O O O O Ta O O Sc O Sc Ta O Ta O O O O O Ta Ta Ta", "tags": "11100111110010101000110110011010100010101011100001110010100110110111010111121121121111111211121121112122112111212211122121112212122112112111221111111111111111111111111111", "positions_angstrom": [[7.312, 10.056, 15.828], [4.332, 4.919, 10.789], [1.686, 7.998, 13.612], [3.596, 3.694, 6.88], [5.059, 10.08, 8.7], [7.85, 2.359, 12.22], [1.512, 9.517, 13.001], [8.396, 0.869, 11.865], [7.484, 1.167, 15.571], [1.855, 0.208, 15.874], [6.963, 6.134, 8.468], [6.933, 4.547, 8.758], [9.339, 10.141, 11.365], [4.485, 0.013, 5.49], [6.253, 2.348, 12.584], [4.47, 0.942, 8.004], [0.817, 3.417, 14.187], [0.477, 1.61, 8.147], [4.698, 9.013, 7.552], [1.615, 8.083, 7.339], [3.795, 7.472, 11.822], [10.146, 5.77, 9.615], [4.222, 6.594, 6.833], [0.182, 4.215, 11.724], [8.019, 3.442, 11.002], [10.227, 4.294, 7.489], [6.672, 10.283, 8.867], [4.28, 9.239, 11.612], [1.711, 9.363, 16.77], [5.058, 1.201, 6.487], [5.066, 6.074, 14.248], [3.952, 9.093, 6.089], [10.027, 0.042, 9.97], [4.401, 7.62, 5.552], [2.312, 8.982, 6.13], [0.42, 6.954, 7.267], [7.474, 6.907, 15.419], [8.428, 6.353, 7.765], [4.371, 3.458, 9.992], [5.656, 6.439, 7.576], [0.02, 9.789, 12.424], [4.059, 3.789, 8.428], [4.694, 1.743, 12.314], [3.76, 2.39, 11.062], [7.24, 3.258, 9.62], [4.502, 2.638, 6.036], [7.608, 0.792, 7.968], [0.862, 3.185, 7.964], [8.03, 2.126, 8.839], [7.192, 7.803, 11.244], [8.868, 3.008, 13.302], [0.762, 4.9, 10.404], [9.959, 5.845, 8.006], [2.048, 3.235, 6.864], [8.422, 8.827, 11.101], [10.395, 0.1, 8.401], [6.902, 7.014, 9.859], [1.39, 3.783, 9.391], [3.802, 5.15, 6.232], [4.387, 9.475, 10.002], [4.878, 0.171, 12.227], [8.996, 0.065, 7.539], [8.856, 2.908, 20.442], [3.307, 5.967, 11.514], [0.916, 9.347, 8.14], [10.176, 3.987, 13.241], [5.789, 2.686, 9.916], [5.892, 8.522, 11.955], [6.688, 1.162, 6.652], [1.923, 5.967, 10.718], [2.917, 7.122, 7.748], [7.445, 6.841, 12.565], [5.113, 9.561, 19.208], [3.633, 3.377, 18.688], [8.897, 9.443, 20.756], [6.169, 0.001, 25.555], [7.07, 2.534, 19.599], [0.044, 8.523, 18.616], [8.099, 5.778, 23.915], [2.956, 0.462, 18.953], [0.532, 8.025, 21.099], [9.363, 3.737, 23.174], [4.915, 5.974, 17.294], [9.482, 0.768, 17.679], [1.746, 6.401, 20.446], [-0.277, 4.66, 16.635], [1.335, 9.722, 19.975], [5.078, 5.148, 21.019], [-0.45, 2.137, 22.032], [4.697, 5.578, 24.425], [8.565, 7.182, 21.778], [5.108, 1.867, 22.398], [7.891, 0.629, 18.925], [3.01, 9.169, 24.383], [7.002, 9.789, 20.215], [9.728, 5.667, 22.635], [7.036, 7.356, 23.209], [2.976, 9.818, 21.456], [8.669, 9.74, 16.662], [0.902, 3.202, 20.891], [6.081, 4.579, 25.399], [7.406, 8.053, 19.062], [-0.199, 7.278, 23.679], [4.929, 9.62, 24.365], [4.215, 8.407, 20.678], [6.384, 4.028, 18.051], [6.843, 2.444, 23.466], [5.683, 5.862, 22.708], [5.647, 1.701, 17.904], [3.067, 7.21, 21.99], [1.421, 2.241, 23.3], [2.547, 8.034, 19.369], [2.173, 0.312, 23.128], [5.495, 7.648, 24.535], [3.009, 4.862, 20.786], [6.588, 6.252, 18.533], [3.286, 2.119, 21.376], [5.814, 0.033, 22.748], [4.055, 3.864, 23.402], [6.05, 8.362, 21.555], [2.943, 6.309, 24.927], [2.338, 3.722, 22.445], [1.179, 6.009, 18.478], [9.222, 7.482, 19.783], [7.978, 9.035, 23.826], [9.322, 0.569, 23.27], [10.356, 7.262, 16.141], [8.334, 2.165, 25.504], [7.948, 4.343, 15.462], [1.27, 5.404, 22.893], [3.89, 1.055, 23.952], [7.142, 2.904, 16.386], [1.027, 3.231, 18.216], [7.611, 0.693, 24.386], [4.866, 6.68, 19.733], [9.648, 9.059, 22.642], [7.735, 3.82, 24.6], [6.223, 1.087, 20.693], [0.734, 0.492, 21.466], [5.713, 3.32, 20.959], [1.893, 7.436, 23.683], [0.888, 9.368, 23.431], [9.97, 4.321, 18.755], [2.204, 2.253, 19.568], [3.342, 0.76, 16.31], [8.707, 5.971, 18.247], [9.758, 5.484, 13.859], [0.654, 1.255, 16.288], [2.63, 6.957, 15.997], [0.412, 0.744, 19.002], [1.754, -0.028, 14.294], [2.965, 4.178, 15.979], [3.871, 2.294, 13.577], [3.26, 7.145, 14.238], [8.724, 2.755, 17.793], [5.886, 9.805, 16.643], [1.121, 3.303, 16.107], [2.669, 9.667, 11.91], [4.039, 4.043, 14.218], [9.089, 5.833, 15.554], [2.957, 5.464, 13.07], [4.591, 0.235, 17.715], [4.533, 8.493, 14.276], [5.338, 3.451, 15.693], [-0.293, 5.63, 20.491], [7.144, 9.254, 14.432], [6.963, 5.351, 20.195], [6.349, 7.563, 13.97], [4.447, 4.211, 17.236], [1.242, 7.562, 17.274]]}, "run_times": ["melt and quench of 2 cells with the learned potential PET-MAD, 64 runs (170 atoms): 2,195 to 5,505 s each on 4 vCPUs (AMD EPYC, Intel Xeon).", "r²SCAN relaxation, 126 runs (170 atoms): 146 to 971 s each on 16 vCPUs (AMD EPYC, Intel Xeon).", "HSE06 single point, 4 runs (170 atoms): 446 to 531 s each on 16 vCPUs (AMD EPYC)."]}